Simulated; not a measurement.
{"formula": "TaGa3", "space_group": "I4/mmm", "property": "electron–phonon coupling and superconductivity", "method": {"name": "Harmonic phonons and their coupling to the electrons by linear response in PBEsol, with spin–orbit coupling, and then the isotropic Eliashberg equations, with an assumed μ* of 0.13, the conventional value (arXiv:cond-mat/9604124), which we take at the phonons' root mean square energy", "program": "dft", "known_error": "In our tests on 11 heavy superconductors it gave 0.4 to 3.4 times the measured transition temperatures, and typically 0.8 times."}, "notes": ["The mesh of phonons stands for a supercell 11 Å wide. The electrons' smearing of 0.4 eV, with which the phonons were calculated, can hide a weak charge-density wave. For the sums over the Fermi surface, the phonons and their coupling were interpolated onto a much denser mesh.", "A transition temperature of zero means that none was found down to 0.1 K.", "It's in PBEsol since we don't run r²SCAN's linear response with spin–orbit coupling."], "caution": "Some of these results are doubtful; see the notes after them.", "values": {"electron_phonon_coupling_lambda": 0.15, "lambda_by_the_element_that_moves": {"Ta": 0.06, "Ga": 0.09}, "three_lowest_branches_share_of_lambda_percent": 36, "most_strongly_coupled_share_of_the_zone_that_gives_half_of_lambda_percent": 17, "superconducting_temperature_K": 0.0, "superconducting_temperature_at_other_mu_star_K": {"0.10": 0, "0.16": 0}, "superconducting_temperature_anisotropic_K": 0.0, "sommerfeld_coefficient_with_phonon_enhancement_mJ_per_K2_per_mol_of_formula_units": 1.7, "states_of_both_spins_at_fermi_level_per_eV_per_atom": 0.16, "plasma_energy_eV": 2.2, "root_mean_square_fermi_speed_1e6_m_per_s": 0.43, "coupling_weighted_logarithmic_mean_phonon_energy_meV": 15, "coupling_weighted_root_mean_square_phonon_energy_meV": 17, "lambda_times_mean_square_phonon_energy_meV2": 46, "phonon_energy_below_which_half_of_lambda_lies_meV": 15, "highest_phonon_energy_meV": 30}, "structure": {"cell": {"a": 3.789, "c": 8.668}, "sites": [["Ta", "2a", 0, 0, 0], ["Ga", "2b", 0, 0, 0.5], ["Ga", "4d", 0, 0.5, 0.25]], "relaxed_in": "r²SCAN", "starting_structure": "a calculated one from the Materials Project"}, "ground_state": {"method": "r²SCAN", "program": "dft", "energy_above_hull_meV_per_atom": 5, "magnetic_order": "none"}, "notes_on_the_results": {"notes": ["The values aren't for the structure given, but for the one to which it relaxes again in PBEsol without spin–orbit coupling, where its volume is 1.0% smaller.", "With an eighth of the points on the mesh for the Fermi surface, λ comes out within 1%. The density of states on the mesh for the Fermi surface is 9% below the converged one, so λ is probably about as much too low. The figure that is given for the states at the Fermi level is the converged one, and not the mesh's. There were 2 runs, in which the phonons' mesh, the k-points and the Fermi surface's mesh stood for supercells of the following widths. At 11, 34 and 83 Å, the Fermi surface wasn't well resolved, and λ was 0.15. The run at 11, 34 and 113 Å gave this result. The phonons' own mesh wasn't refined. The phonons were calculated directly at none of the wavevectors that would double the primitive cell, so an instability there could be missed."]}, "run_times": {"this_property": ["PBEsol single point (4 atoms, 147 k-points): 3 s on 4 vCPUs (AMD EPYC).", "PBEsol relaxation (4 atoms, 600 k-points, 5 steps): 9 s on 4 vCPUs (Intel Xeon).", "PBEsol relaxation (4 atoms, 3,888 k-points, 5 steps): 6 s on 16 vCPUs (AMD EPYC).", "PBEsol+SOC DFPT electron–phonon coupling with its ground state, Boltzmann resistivity and Eliashberg equations, 2 runs (4 atoms, 9×9×9 k-mesh, 3×3×3 q-mesh): 64 min (22×22×22 fine k- and q-mesh) and 69 min (30×30×30 fine k- and q-mesh) on 60 vCPUs (Intel Xeon).", "Together these used 133 vCPU-hours."]}}